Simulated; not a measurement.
{"formula": "Mg2Ga2Se3S2", "space_group": "P-3m1", "property": "band gap", "method": {"name": "HSE06, without phonons or spin–orbit coupling, but for the values that name the coupling", "program": "dft", "known_error": "In our tests on 150 semiconductors to which it gave 1 to 4 eV, HSE06 missed the measured gap by 0.3 eV on average, and was up to about 1 eV too narrow in ionic ones."}, "notes": ["The change that spin–orbit coupling makes to the gap is from HSE06 made self-consistent with it.", "In our tests on 16 gaps under 4 eV, HSE06 with the coupling was 0.2 eV narrower than measured on average, and it can be 1 eV narrower in an ionic crystal."], "structure": {"cell": {"a": 3.82, "c": 15.666}, "sites": [["Mg", "2d", "1/3", "2/3", 0.1025], ["Ga", "2d", "1/3", "2/3", 0.6757], ["Se", "1a", 0, 0, 0], ["Se", "2d", "1/3", "2/3", 0.3948], ["S", "2d", "1/3", "2/3", 0.8153]], "relaxed_in": "r²SCAN+rVV10", "starting_structure": "a calculated one, made by putting other elements into a structure from the Materials Project or the Crystallography Open Database and relaxing it with the learned potential PET-OMat"}, "values": {"band_gap_eV": 1.59, "gap_type": "direct", "valence_top_at": "Γ", "conduction_bottom_at": "Γ", "least_direct_gap_eV": 1.59, "band_gap_with_spin_orbit_eV": 1.46, "least_direct_gap_with_spin_orbit_eV": 1.46}, "ground_state": {"method": "r²SCAN+rVV10", "program": "dft", "energy_above_hull_meV_per_atom": 4, "band_gap_eV": 1.17, "magnetic_order": "none"}, "run_times": {"this_property": ["HSE06 single point with band energies (9 atoms, 98 k-points, bands at 1 k-point): 24 s on 16 vCPUs (AMD EPYC).", "r²SCAN+SOC single point with band energies (9 atoms, 36 k-points, with a search for the band edges over many further k-points): 8 s on 16 vCPUs (AMD EPYC).", "HSE06+SOC single point (9 atoms, 98 k-points): 1.8 min on 16 vCPUs (AMD EPYC).", "r²SCAN single point, 2 runs (9 atoms): 8 s (72 k-points) and 9 s (225 k-points) on 4 vCPUs (AMD EPYC).", "r²SCAN single point with band energies, 2 runs (9 atoms, 72 k-points): 7 s (bands at 3 k-points) and 10 s (bands at 38 k-points) on 4 vCPUs (AMD EPYC).", "Together these used 39 vCPU-minutes."]}}